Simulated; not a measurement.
{"formula": "Pt5GeSi", "space_group": "P4/mmm", "property": "optical response and colour of a metal", "method": {"name": "r²SCAN", "program": "dft", "known_error": "In our tests on 21 metals, its reflectance near 633 nm missed the measured one by 4 percentage points in the median, but by 19 to 28 in copper, TiN and AuAl₂, and in an earlier test by 38 in VN."}, "notes": ["The spectrum is that of independent particles, without local fields or spin–orbit coupling. The free electrons' damping isn't calculated, but taken as 0.1 eV. The transitions between bands are smeared by 0.1 eV, and their lifetimes, which would smooth peaks and dips, are left out.", "A reflectance is a flat surface's at normal incidence, and the colour is that of its mirror reflection in daylight. They and ε are means over polarisations. The film is free-standing and has that mean ε, and the sunlight is AM1.5G. The sphere is far smaller than the wavelength, and a value for a range is a mean over photon energy.", "The lowest plasmon is taken as the first energy at which ε₁ rises through zero with an ε₂ under 2, or under 5 if that zero is sharp. The strongest peak of energy loss can lie far higher. Over 8 eV ε₁ often grazes zero, so the plasmon can be many eV wide, and another zero could have counted. Its energy hasn't been tested against measurement."], "structure": {"cell": {"a": 3.916, "c": 6.993}, "sites": [["Pt", "1a", 0, 0, 0], ["Pt", "4i", 0, 0.5, 0.2909], ["Ge", "1c", 0.5, 0.5, 0], ["Si", "1b", 0, 0, 0.5]], "relaxed_in": "r²SCAN", "starting_structure": "a calculated one from the Alexandria database"}, "values": {"unscreened_plasma_energy_of_free_electrons_eV": 2.54, "least_unscreened_plasma_energy_over_polarisations_eV": 2.48, "polarisation_of_plasmon_and_onset": "none, as they are those of the mean ε", "lowest_plasmon_eV": 17.04, "interband_onset_eV": null, "reflectance_percent": {"450 nm": 63, "550 nm": 64, "633 nm": 65, "650 nm": 65}, "permittivity_at_633_nm": {"ε1": 3.8, "ε2": 46}, "interband_ε2": {"0.5 eV": 10, "0.75 eV": 12, "1 eV": 18, "1.25 eV": 35, "1.5 eV": 51, "2 eV": 45, "3 eV": 18, "5 eV": 8.0}, "colour_CIELAB": {"L*": 84, "a*": 1, "b*": 1, "C*": 1}, "sunlight_absorbed_by_an_opaque_piece_percent": 39, "daylight_through_a_10_nm_film_percent": 11, "width_of_hyperbolic_range_eV": 0.0, "absorption_of_a_small_sphere_in_water_um2_per_um3": {"400 to 700 nm": 9.3, "700 to 1350 nm": 1.8}, "mean_interband_ε2_from_800_to_2500_nm": 26}, "ground_state": {"method": "r²SCAN", "program": "dft", "energy_above_hull_meV_per_atom": 65, "magnetic_order": "none"}, "notes_on_the_results": {"notes": ["The free electrons' plasma energy is 2.54 eV (2.5 across c and 2.7 along c). The mean ε₁ first rises through zero at 0.36 eV, but with an ε₂ of 20 that is too damped to count as a plasmon. The lowest zero that is sharp, or has little loss, is the plasmon at 17.04 eV.", "Up to 8 eV, the mean ε₂ of the transitions between bands has a local peak of 51 at 1.5 eV. It is already over 1 at 0.3 eV, the lowest energy that is looked at, so no onset is given. A clear window, in which it stays under 1 just above the plasmon, is looked for only where the plasmon lies under 5 eV.", "At 633 nm, depending on the polarisation, it reflects 66% across c and 62% along c, a contrast of 4 points.", "The absorption of a small sphere of it in water has no strong, clear peak between 0.5 and 5 eV, but rises to 55 μm² per μm³ by 5 eV. The sphere's plasmon needs ε₁ near −3.5 and a small ε₂.", "From 5.24 eV to 5.73 eV, ε₁ is negative for one polarisation and positive for another, and that is the widest of several such stretches. But to count as hyperbolic it has to be larger in size than ε₂ in both, and no such range is 0.05 eV wide. Within that stretch it comes nearest at 5.48 eV, where ε is −0.44 + 7.8i across c and 1.1 + 6.6i along c."]}, "run_times": {"this_property": ["r²SCAN single point with independent-particle optics (7 atoms, 576 k-points, 115 bands, k·p interpolation between the k-points): 83 s on 4 vCPUs (Intel Xeon)."]}}